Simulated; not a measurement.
{"material": "amorphous SiO₂/largely crystalline HfO₂ with an oxide layer of 75% Zr and 25% Ge", "family": "dipole layers between amorphous silica and largely crystalline hafnia", "design": {"dopant": "Zr", "codopant": "Ge", "share": 25}, "added_cations_1e14_per_cm2": {"Ge": 1.81, "Zr": 5.44}, "method": "Learned potentials made this structure. NEP89 quenched the two films, and PET-MAD relaxed them, and then, with every mass set to 25 u, melted the middle of the stack at 5000 K, held it at 3200 K for 4.5 ps, cooled it to 1400 K in 9 ps and then to 100 K, and relaxed it. r²SCAN at 500 eV (PAW, Γ point, dipole correction) then relaxed it for up to 12 steps, towards 0.12 eV/Å. Atoms tagged 0 stayed where the potentials put them, and those tagged 2 moved as one body. The undoped stacks' and crystalline oxides' values were calculated beforehand in the DFT code, with the same PAW files. A threshold shift is the vacuum step of a blank, which is the same stack with a layer of HfO₂, less this stack's.", "check_against_measurements": "This method missed its check: for six elements, differences between mean shifts were 0.32 V off, where 0.25 was allowed and predicting no change gives 0.44. That supports a large change's direction, and not its size. The other quantities are unchecked. No measured shift was compared for Ge. No measured shift was compared for Zr.", "limits": "There is no silicon channel, gate metal or fixed charge, and the layer was put at the interface by hand. The potentials have no explicit long-range electrostatics. PET-MAD's energies favour large dipoles more than r²SCAN's do, so it probably exaggerates differences between layers. The slab's free faces can set its gap. The melt's height is fixed by an assumed volume for each oxide, which the added thickness mostly repeats.", "note": "This is one small glass. Its step scatters from glass to glass by 0.6 to 1.2 V, depending on the layer, so only the mean of many is a prediction. A state's shares are as the DFT code divides it among the atoms, and another division would give other shares.", "zero_of_the_shifts": "The blank only adds HfO₂ to HfO₂, which should shift nothing, yet its vacuum step lies 0.26 ± 0.05 V from that of the stack with no layer, for an unknown cause. So the zero of these shifts is unsure by about that much, and those from the blank were mostly more negative than the measured ones. This layer's mean shift is negative from the blank and positive from the stack with no layer, so the calculation doesn't show which way it moves a threshold.", "threshold_shift_of_all_cells_V": {"mean": -0.097, "standard_error": 0.07, "cells": 127, "mean_from_the_stack_with_no_layer": 0.168}, "r2SCAN": {"vacuum_step_hafnia_less_silica_eV": -0.407, "slab_gap_eV": 3.71, "highest_filled_state_shares": {"Si": 0.0, "O": 0.94, "Hf": 0.04, "Zr": 0.02, "Ge": 0.0}, "lowest_empty_state_shares": {"Si": 0.06, "O": 0.53, "Hf": 0.07, "Zr": 0.11, "Ge": 0.24}, "threshold_shift_V": -1.675, "largest_force_left_eV_per_angstrom": 0.097, "dopants": {"Ge": {"effective_coordination_number": 3.96, "oxygen_bond_angstrom": 1.766, "share_of_its_oxygens_on_Si": 0.62, "share_of_its_oxygens_on_Hf": 0.38}, "Zr": {"effective_coordination_number": 5.24, "oxygen_bond_angstrom": 2.081, "share_of_its_oxygens_on_Si": 0.21, "share_of_its_oxygens_on_Hf": 0.75}}, "Si_O_Si_bridges": 41, "oxygens_on_one_Si": 14, "O_O_bonds": 0}, "structure_from_the_learned_potentials": {"cell_angstrom": [10.5, 10.5, 29.0], "elements": "Si Si Si O O Si O Si O O O O O Si O Si O Si O O O Si O O Si O O O O O Si Si Si O Si Si O Si O O O O Si O Si O O O O O Si Si O O O Si Si O O O Si O O Si O O O O O O O O Hf O O O Hf O O O O O O O O O O O Hf Hf O O O O Hf O Hf Hf Hf Hf Hf O O O O Hf O Hf O Hf Hf O O O O Hf O O Hf O Hf Hf Hf O O Hf Hf O Hf Hf O O O O Hf O O O O O O O O O Zr Ge O O Zr O Ge O O Zr O O O O O O Zr Zr O O Zr O O O", "tags": "100000100111101010100010000011111100110000011010001111111110111101101000122212212212222111111221112121211212122211211122211221112212212111221221111111111111111111111111", "positions_angstrom": [[5.23, 4.042, 11.991], [4.351, 6.326, 8.813], [2.448, 8.462, 7.964], [2.838, 4.144, 6.124], [7.627, 9.33, 5.266], [5.653, 1.527, 7.713], [5.231, 0.671, 8.993], [7.677, 0.293, 5.96], [6.146, 0.677, 6.394], [6.013, 3.257, 13.163], [6.499, 0.835, 13.785], [3.831, 6.361, 10.407], [1.948, 5.84, 12.376], [7.079, 5.138, 6.066], [4.676, 9.546, 14.625], [1.261, 4.443, 6.374], [1.718, 3.866, 10.378], [0.442, 7.311, 6.315], [3.712, 10.244, 10.938], [1.574, 8.473, 6.58], [0.241, 3.421, 5.572], [9.214, 2.897, 5.889], [8.65, 4.963, 11.942], [8.537, 1.519, 5.23], [8.112, 7.9, 5.896], [5.745, 7.101, 8.654], [7.882, 7.853, 7.517], [10.353, 6.924, 7.765], [9.624, 3.694, 9.89], [8.577, 5.55, 16.515], [0.097, 7.476, 9.304], [7.236, 2.125, 13.222], [7.388, 5.816, 11.391], [0.246, 6.035, 10.062], [7.291, 6.694, 8.506], [4.309, 4.074, 6.802], [3.748, 7.757, 12.766], [3.418, 8.874, 13.936], [3.362, 9.729, 8.312], [4.557, 2.524, 7.115], [8.149, 4.062, 5.505], [8.451, 0.153, 7.378], [8.473, 1.536, 8.247], [9.621, 8.594, 10.029], [3.746, 0.309, 9.425], [7.405, 5.312, 7.658], [1.513, 8.228, 9.249], [3.285, 7.091, 7.878], [7.002, 2.208, 8.316], [9.685, 7.836, 5.462], [3.431, 6.368, 12.001], [9.082, 3.462, 11.404], [7.841, 6.587, 10.033], [1.177, 10.282, 10.683], [9.681, 0.22, 12.316], [8.942, 6.761, 15.499], [2.342, 0.111, 11.744], [9.172, 0.987, 9.643], [2.224, 1.737, 11.985], [4.376, 4.826, 8.237], [2.708, 2.665, 10.717], [6.259, 4.735, 10.943], [9.779, 2.745, 17.114], [0.499, 4.512, 9.519], [0.984, 4.418, 7.993], [9.662, 6.3, 14.142], [2.391, 9.92, 13.177], [9.368, 2.627, 7.487], [1.464, 5.471, 15.181], [7.318, 6.586, 5.332], [1.026, 5.926, 5.736], [5.529, 4.662, 5.877], [1.125, 10.136, 19.604], [3.82, 6.409, 21.948], [6.307, 1.162, 23.707], [3.82, 9.908, 21.95], [6.14, 3.118, 19.61], [6.349, 6.409, 21.75], [1.102, 6.405, 21.771], [8.019, 2.681, 19.049], [6.306, 4.66, 23.704], [3.508, 1.155, 23.768], [5.339, 1.111, 19.961], [8.747, 8.157, 23.77], [1.062, 4.655, 23.727], [6.307, 8.165, 23.7], [9.076, 2.902, 21.956], [6.99, 7.883, 18.164], [6.093, 9.692, 19.468], [5.968, 0.232, 15.665], [5.033, 8.118, 20.132], [10.28, 4.385, 20.065], [2.391, 4.907, 19.698], [6.349, 9.916, 21.746], [2.359, 6.406, 23.351], [6.761, 4.656, 18.075], [0.848, 6.352, 19.359], [9.036, 4.396, 18.204], [10.194, 1.154, 22.25], [8.955, 8.417, 18.354], [7.6, 9.907, 23.335], [2.384, 7.633, 19.788], [1.104, 9.907, 21.77], [8.533, 2.307, 14.197], [6.195, 4.872, 15.288], [2.358, 2.904, 23.35], [5.091, 4.729, 20.201], [10.191, 4.654, 22.253], [0.844, 3.098, 14.54], [7.6, 6.406, 23.337], [2.358, 9.906, 23.351], [9.076, 9.905, 21.954], [1.569, 7.278, 17.415], [0.048, 1.278, 20.023], [6.351, 2.905, 21.748], [1.387, 3.011, 19.699], [4.678, 2.901, 18.259], [7.356, 7.237, 15.212], [7.599, 2.903, 23.336], [3.507, 8.156, 23.767], [4.938, 4.658, 22.231], [3.708, 1.067, 18.188], [3.914, 6.41, 19.706], [1.104, 2.9, 21.768], [3.822, 2.907, 21.952], [6.39, 6.347, 17.05], [10.268, 1.496, 13.775], [2.417, 8.252, 15.099], [4.937, 8.16, 22.229], [4.939, 1.158, 22.23], [4.463, 6.419, 17.759], [1.063, 8.157, 23.728], [8.746, 4.653, 23.768], [0.604, 4.807, 17.79], [10.192, 8.156, 22.253], [2.598, 1.136, 19.912], [7.777, 10.208, 16.414], [0.406, 0.226, 15.186], [1.063, 1.158, 23.727], [8.749, 1.153, 23.769], [9.322, 6.447, 18.812], [9.077, 6.406, 21.958], [3.506, 4.658, 23.765], [7.986, 10.142, 19.131], [0.998, 9.258, 16.387], [9.926, 10.25, 10.647], [2.278, 10.058, 17.793], [2.865, 1.688, 9.426], [2.941, 6.46, 16.205], [10.36, 8.39, 19.967], [6.084, 6.306, 14.217], [7.886, 2.399, 11.698], [3.377, 4.357, 16.294], [1.385, 3.617, 16.414], [4.828, 6.942, 15.267], [6.824, 2.028, 16.61], [4.165, 3.215, 11.143], [10.357, 3.205, 12.357], [5.195, 10.192, 17.737], [9.66, 7.986, 16.335], [0.539, 4.983, 13.505], [8.52, 1.163, 17.588], [4.481, 5.292, 12.774], [6.792, 6.692, 12.636], [5.222, 3.313, 16.363], [4.31, 1.559, 16.047], [2.045, 2.381, 17.831], [10.245, 10.028, 17.908]]}, "structure_after_r2SCAN": {"cell_angstrom": [10.5, 10.5, 29.0], "elements": "Si Si Si O O Si O Si O O O O O Si O Si O Si O O O Si O O Si O O O O O Si Si Si O Si Si O Si O O O O Si O Si O O O O O Si Si O O O Si Si O O O Si O O Si O O O O O O O O Hf O O O Hf O O O O O O O O O O O Hf Hf O O O O Hf O Hf Hf Hf Hf Hf O O O O Hf O Hf O Hf Hf O O O O Hf O O Hf O Hf Hf Hf O O Hf Hf O Hf Hf O O O O Hf O O O O O O O O O Zr Ge O O Zr O Ge O O Zr O O O O O O Zr Zr O O Zr O O O", "tags": "100000100111101010100010000011111100110000011010001111111110111101101000122212212212222111111221112121211212122211211122211221112212212111221221111111111111111111111111", "positions_angstrom": [[5.19, 4.06, 11.933], [4.351, 6.326, 8.813], [2.448, 8.462, 7.964], [2.838, 4.144, 6.124], [7.627, 9.33, 5.266], [5.653, 1.527, 7.713], [5.228, 0.675, 8.988], [7.677, 0.293, 5.96], [6.146, 0.677, 6.394], [5.951, 3.254, 13.117], [6.521, 0.802, 13.616], [3.814, 6.356, 10.365], [1.918, 5.888, 12.294], [7.079, 5.138, 6.066], [4.718, 9.552, 14.497], [1.261, 4.443, 6.374], [1.677, 3.876, 10.356], [0.442, 7.311, 6.315], [3.706, 10.288, 10.915], [1.574, 8.473, 6.58], [0.241, 3.421, 5.572], [9.214, 2.897, 5.889], [8.608, 4.942, 11.92], [8.537, 1.519, 5.23], [8.112, 7.9, 5.896], [5.745, 7.101, 8.654], [7.882, 7.853, 7.517], [10.353, 6.924, 7.765], [9.55, 3.762, 9.799], [8.672, 5.604, 16.284], [0.092, 7.485, 9.302], [7.2, 2.133, 13.103], [7.37, 5.821, 11.356], [0.231, 6.051, 10.062], [7.291, 6.694, 8.506], [4.309, 4.074, 6.802], [3.73, 7.81, 12.619], [3.449, 8.883, 13.836], [3.362, 9.729, 8.312], [4.557, 2.524, 7.115], [8.149, 4.062, 5.505], [8.451, 0.153, 7.378], [8.473, 1.536, 8.247], [9.61, 8.605, 10.004], [3.732, 0.332, 9.403], [7.405, 5.312, 7.658], [1.509, 8.233, 9.246], [3.285, 7.091, 7.878], [7.002, 2.208, 8.316], [9.685, 7.836, 5.462], [3.406, 6.386, 11.945], [9.021, 3.46, 11.307], [7.866, 6.584, 10.011], [1.159, 10.295, 10.671], [9.614, 0.225, 12.275], [8.95, 6.871, 15.32], [2.334, 0.141, 11.714], [9.197, 1.012, 9.624], [2.2, 1.764, 11.944], [4.376, 4.826, 8.237], [2.679, 2.681, 10.671], [6.235, 4.748, 10.895], [9.82, 2.84, 16.917], [0.464, 4.531, 9.502], [0.984, 4.418, 7.993], [9.624, 6.463, 13.922], [2.408, 9.961, 13.141], [9.368, 2.627, 7.487], [1.354, 5.541, 15.058], [7.318, 6.586, 5.332], [1.026, 5.926, 5.736], [5.529, 4.662, 5.877], [1.14, 10.267, 19.402], [3.812, 6.559, 21.722], [6.299, 1.313, 23.481], [3.812, 10.058, 21.724], [6.144, 3.279, 19.382], [6.341, 6.559, 21.524], [1.094, 6.555, 21.545], [8.013, 2.774, 18.81], [6.298, 4.81, 23.478], [3.5, 1.305, 23.542], [5.324, 1.257, 19.732], [8.739, 8.307, 23.544], [1.054, 4.806, 23.501], [6.299, 8.315, 23.474], [9.068, 3.052, 21.73], [6.991, 8.01, 18.015], [6.114, 9.836, 19.286], [5.995, 0.255, 15.526], [5.026, 8.266, 19.909], [10.248, 4.531, 19.863], [2.378, 5.079, 19.534], [6.341, 10.066, 21.52], [2.351, 6.556, 23.125], [6.908, 4.889, 18.077], [0.846, 6.524, 19.174], [9.069, 4.525, 18.022], [10.186, 1.304, 22.024], [8.951, 8.564, 18.137], [7.592, 10.057, 23.109], [2.373, 7.827, 19.593], [1.095, 10.057, 21.544], [8.49, 2.388, 14.064], [6.222, 4.975, 15.202], [2.35, 3.054, 23.124], [5.049, 4.855, 19.968], [10.183, 4.804, 22.027], [0.795, 3.188, 14.355], [7.592, 6.557, 23.111], [2.35, 10.056, 23.125], [9.068, 10.055, 21.728], [1.566, 7.365, 17.254], [0.055, 1.427, 19.783], [6.343, 3.055, 21.522], [1.376, 3.17, 19.475], [4.76, 3.022, 17.956], [7.334, 7.341, 15.118], [7.591, 3.053, 23.11], [3.499, 8.306, 23.541], [4.93, 4.808, 22.005], [3.73, 1.192, 18.016], [3.889, 6.569, 19.521], [1.096, 3.05, 21.542], [3.814, 3.057, 21.726], [6.402, 6.438, 16.981], [10.226, 1.57, 13.665], [2.414, 8.281, 14.968], [4.929, 8.31, 22.003], [4.931, 1.308, 22.004], [4.467, 6.49, 17.57], [1.055, 8.308, 23.502], [8.738, 4.803, 23.542], [0.674, 4.86, 17.661], [10.184, 8.306, 22.027], [2.608, 1.273, 19.716], [7.819, 10.266, 16.274], [0.437, 0.344, 15.059], [1.055, 1.308, 23.502], [8.741, 1.303, 23.543], [9.348, 6.593, 18.558], [9.069, 6.556, 21.732], [3.498, 4.808, 23.54], [8.0, 10.284, 18.949], [1.027, 9.352, 16.22], [9.911, 10.253, 10.635], [2.306, 10.178, 17.601], [2.836, 1.7, 9.377], [2.922, 6.495, 16.044], [10.343, 8.527, 19.764], [6.087, 6.398, 14.142], [7.803, 2.418, 11.57], [3.365, 4.415, 16.02], [1.342, 3.68, 16.229], [4.723, 7.004, 15.026], [6.818, 2.103, 16.364], [4.146, 3.224, 11.067], [10.321, 3.172, 12.192], [5.215, 10.305, 17.546], [9.666, 8.102, 16.134], [0.458, 5.058, 13.368], [8.534, 1.287, 17.406], [4.432, 5.297, 12.704], [6.752, 6.733, 12.546], [5.159, 3.318, 16.015], [4.281, 1.571, 15.781], [2.109, 2.507, 17.641], [10.276, 10.141, 17.719]]}, "run_times": ["melt and quench of 2 cells with the learned potential PET-MAD, 64 runs (168 atoms): 2,061 to 4,903 s each on 4 vCPUs (AMD EPYC, Intel Xeon).", "r²SCAN relaxation, 128 runs (168 atoms): 101 to 600 s each on 16 vCPUs (AMD EPYC, Intel Xeon).", "HSE06 single point, 4 runs (168 atoms): 434 to 776 s each on 16 vCPUs (AMD EPYC, Intel Xeon)."]}